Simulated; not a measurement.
{"formula": "CdSbS2Cl", "space_group": "Pnma", "property": "point defect", "of": {"defect": "Sb on Cd's site"}, "method": {"name": "HSE06 supercell at one k-point, with the atoms held where r²SCAN left them after a search in PBEsol, and corrected for its size", "program": "VASP 6.6.1, with our DFT code for the band gap and the permittivities, and pydefect 0.10.1 for the correction"}, "notes": ["Charges from +3 to +1 were calculated, in a supercell of 60 atoms whose images lie 9.7 Å apart. There, at one mean-value k-point, away from Γ, VASP relaxed eleven defect structures with PBEsol, and then, with r²SCAN, the best at each charge that the defect held. A relaxation stops, often at its first step in the second functional, once it is predicted to gain under 4 meV more in the first or 8 meV in the second, and that gain is counted. One that runs out of steps may have up to 50 meV left. The size correction (after Kumagai and Oba) uses a static permittivity of 14 to 63 by axis.", "Only the nearest neighbours are listed, so longer bonds may be left out.", "The remaining notes are on the crystal's structure and ground state.", "The gap in r²SCAN is typically 20 to 30% too narrow, by our tests."], "caution": "Some of these results are doubtful; see the notes after them.", "values": {"host_band_gap_eV": 2.41, "stable_charges": null, "transition_levels": [{"charges": "+3/+1", "above_valence_band_eV": 0.43, "below_conduction_band_eV": 1.98}, {"charges": "+1/0", "above_valence_band_eV": null, "below_conduction_band_eV": null}]}, "structure": {"cell": {"a": 9.689, "b": 3.923, "c": 12.589}, "sites": [["Cd", "4c", -0.0029, 0.25, 0.2321], ["Sb", "4c", 0.316, 0.25, 0.9654], ["S", "4c", 0.0516, 0.25, 0.6104], ["S", "4c", 0.2392, 0.25, 0.3324], ["Cl", "4c", 0.431, 0.25, 0.6084]], "relaxed_in": "r²SCAN", "starting_structure": "a measured one from the Crystallography Open Database"}, "ground_state": {"method": "r²SCAN", "program": "our DFT code", "energy_above_hull_meV_per_atom": 0, "magnetic_order": "none"}, "notes_on_the_results": {"notes": ["VASP then ran HSE06 on three of the defect's structures and on the perfect cell, with the atoms held. Those are the states that were stable in r²SCAN or might become so, and the hybrid hasn't tested any other charge. The valence-band top is the perfect cell's highest level, moved by r²SCAN's step from its k-point to the true top, and the gap of 2.4 eV is HSE06's by our DFT code. These values leave out spin–orbit coupling, which narrows the ground state's gap by 0.06 eV.", "The study in r²SCAN has these doubts. No charge more negative than +1 was calculated. The defect may rearrange again to take more carriers, so which of those are stable isn't known. The hybrid ran only on its structures, so a level beside a charge of 0 isn't settled here either.", "As the Fermi level rises through the gap, the defect's charge seems to go from +3 to +1, then 0. (+3/+1) lies 0.43 eV above the valence-band top and 1.98 eV below the conduction-band bottom. It takes more than one electron at once (negative U), and there the charge +2 lies 0.13 eV higher. (+1/0) is shallow: no supercell had that charge, and a hydrogen-like model with a calculated band mass of 0.42 free-electron masses binds it by under 0.01 eV. No negative state was found to be stable in the gap.", "Counting from the valence-band top, the study from r²SCAN's energies, in the same gap, has (+3/+1) at 0.43 eV; (+1/0) shallow, under 0.01 eV from the conduction-band bottom by a hydrogen-like model. Not all of that study's levels are settled.", "At a charge of +3, it has 4 S at 2.48 to 2.57 Å and 2 Cl at 2.49 Å, where Cd had 2 Cl at 2.60 Å and 4 S at 2.63 to 2.83 Å. At a charge of +1, it has 4 S at 2.61 to 2.85 Å and 2 Cl at 2.65 Å, where Cd had 2 Cl at 2.60 Å and 4 S at 2.63 to 2.83 Å.", "No run was made at a charge of 0, so a deeper state there isn't ruled out. No run was made at a negative charge, since the search stops where PBEsol shows no level of the defect's own for more electrons, so such a state isn't ruled out. No search was made for a distortion that traps its electron on the host's atoms, and one so light is taken to stay free.", "HSE06 often makes so wide a gap too narrow, by a few tenths of an eV or, in the widest, by over 2 eV, so levels may lie further from one edge or both than is given, and one just inside the true gap may be missed."], "on_the_method": {"known_error": "This sort of defect wasn't checked systematically, but donors' levels deeper than 0.1 eV were 0.3 eV from measured ones on average, and anion vacancies' 0.5 eV."}}, "run_times": {"this_property": ["Our DFT code, r²SCAN single point, 2 runs (20 atoms): 15 s (20 k-points) and 27 s (84 k-points) on 4 vCPUs (AMD EPYC).", "Our DFT code, HSE06 single point with band energies (20 atoms, 24 k-points, bands at 3 k-points): 2.1 min on 32 vCPUs (AMD EPYC).", "Our DFT code, r²SCAN single point with band energies (20 atoms, 48 k-points, bands at 4 k-points): 20 s on 4 vCPUs (AMD EPYC).", "Our DFT code, r²SCAN DFPT Γ-point phonons, permittivity and Born charges with their ground state (20 atoms, 40 k-points, further k-points of its own for the field's response): 2.2 min on 16 vCPUs (AMD EPYC).", "pydefect, finite-size charge corrections, 17 runs: 2 to 4 s each on 4 vCPUs (AMD EPYC), summing to 40 s.", "Its runs, timed or not, include those on the perfect crystal, and the semilocal search for the defect's structures."]}}